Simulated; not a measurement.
{"formula": "InCl3", "space_group": "C2/m", "property": "the cohesive energy, and the share of it that comes from correlation", "method": {"name": "AFQMC on cohesion, starting from the crystal as relaxed in r²SCAN+rVV10", "program": "Our DFT code; VASP 6.6.1", "as_run": ["Our DFT code calculated the energy by auxiliary-field quantum Monte Carlo (AFQMC) for the structure that r²SCAN+rVV10 relaxed, in a supercell of 8 atoms at one k-point, with a basis made from PBEsol's orbitals. VASP carried it to the infinite crystal by the random-phase approximation (RPA) on Hartree–Fock orbitals."], "by_quantity": ["cohesive energy: AFQMC"], "in_general": "Auxiliary-field quantum Monte Carlo (AFQMC), without a constraint, in a supercell of up to 168 electrons, carried to the infinite crystal by Hartree–Fock and the random-phase approximation (RPA). It leaves out vibrations and spin–orbit coupling. Our DFT code does the random walk, with harder atomic datasets than a ground state's, at their own cutoff. VASP gives Hartree–Fock and the RPA. Our own scripts choose the supercells, extrapolate in the basis and the k-mesh, and add the parts.", "caveats": ["The error is judged from tests against measurements, the walk's noise and the supercell's shape."]}, "notes": ["Our DFT code calculated the energy by auxiliary-field quantum Monte Carlo (AFQMC) for the structure that r²SCAN+rVV10 relaxed, in a supercell of 8 atoms at one k-point, with a basis made from PBEsol's orbitals. VASP carried it to the infinite crystal by the random-phase approximation (RPA) on Hartree–Fock orbitals."], "caution": "Some of these results are doubtful; see the notes after them.", "structure": {"cell": {"a": 6.413, "b": 11.092, "c": 6.277, "beta": 109.52}, "sites": [["In", "4g", 0, 0.1664, 0], ["Cl", "4i", 0.2269, 0, 0.2457], ["Cl", "8j", 0.2458, 0.1751, 0.758]], "relaxed_in": "r²SCAN+rVV10", "starting_structure": "a calculated one from the Materials Cloud three-dimensional crystals database, as copied in the data set Massive Atomic Diversity"}, "values": {"cohesive_energy_by_AFQMC_in_eV_per_atom": 3.05, "correction_by_AFQMC_to_the_cohesive_energy_in_eV_per_atom": -0.06, "share_of_the_cohesive_energy_that_comes_from_correlation_in_%": 35}, "notes_on_the_results": {"notes": ["Cohesive energy by AFQMC: 3.05 ± 0.11 eV per atom, from free atoms that are calculated in the same way, without zero-point motion.", "r²SCAN+rVV10 itself gives 3.11 eV per atom, so the correction by AFQMC is −0.06 ± 0.11.", "That correction is no more than its error, so it doesn't settle whether the two methods disagree.", "On the same structure, Hartree–Fock gives 1.98 eV per atom, and with the RPA's correlation on its orbitals it gives 2.78. The walk adds 0.27 to that, since at a complete basis the RPA overstates the free atoms' correlation more than the crystal's. So correlation gives 35 ± 2% of the cohesive energy.", "All of these leave out spin–orbit coupling, which lowers a free atom of In. That would make a measured cohesive energy lower by up to about 0.05 eV per atom, which the error doesn't include.", "The error is judged from tests against measurements, the walk's noise and the supercell's shape. Much of it cancels between two forms of one formula, whose corrections have differed by about 0.02 eV per atom in our runs. The walk had 221 orbitals, and was carried to a complete basis by walking with more for each electron in the same cell. The last part of that way is by a rule that we fitted on smaller crystals and free atoms. It adds 0.56 eV per atom to the walk's correction of the crystal's energy by the RPA, which the free atoms' calculated part largely cancels."], "on_the_method": {"uncertainty_of_the_calculation": {"cohesive energy": "0.11 eV per atom"}}}, "run_times": {"this_calculation": ["Our DFT code, PBEsol ground state (8 atoms, 3×3×3 k-mesh): 3 s on 4 vCPUs (Intel Xeon).", "Our DFT code, free-projection AFQMC energy with its PBEsol orbitals, 2 runs (8 atoms, 1 k-point, 68 correlated electrons): 6.5 min (221 orbitals, statistical error of 0.8 meV per atom) and 95 min (408 orbitals, statistical error of 1.2 meV per atom) on 32 vCPUs."]}}